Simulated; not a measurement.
{"formula": "SrBiS2F", "space_group": "P4/nmm", "property": "vacancy", "of": {"defect": "F vacancy", "charge": 0}, "method": {"name": "r²SCAN+rVV10 supercell, relaxed in a fixed cell", "program": "dft", "known_error": "In 25 pure metals the vacancy's energy was 0.3 eV from the measured one on average and up to 1.1 eV off, and five vacancies other than O's in compounds with a gap were 0.2 to 1.1 eV too low; no alloy or metallic compound was checked, and of magnetic compounds only two oxides, whose O vacancies were 0.3 and 0.9 eV too high."}, "notes": ["It is in a supercell of 80 atoms that repeats every 11.4 Å.", "In the compound the chemical potential of F is at most its element's, and wherever it is lower, the vacancy costs less by as much.", "This functional tends to spread electrons that may really be localised, with a distortion and a deep level, and no starting structure was made to localise a single one.", "Only the neutral defect was calculated, though in a crystal with a gap a charged one may cost less.", "The values leave out spin–orbit coupling.", "The remaining notes are on the crystal's structure and ground state.", "The ground state's two gaps alone don't show whether spin–orbit coupling has inverted the bands.", "Without spin–orbit coupling, the gap in r²SCAN+rVV10 of a compound of Pb, Bi or Po can be far wider than the real one, as it is in PbTe and Bi₂Te₃.", "With spin–orbit coupling a gap in r²SCAN+rVV10 is usually too narrow, unless the bands are inverted, so it needn't be nearer the real one than the gap without."], "caution": "Some of these results are doubtful; see the notes after them.", "values": {"formation_energy_with_its_atom_put_in_its_element_eV": 4.87, "the_same_with_no_atom_moved_eV": 5.8, "element_as": "F₂ molecules", "change_of_net_moment_muB": null}, "structure": {"origin_choice": 2, "cell": {"a": 4.03, "c": 13.905}, "sites": [["Sr", "2c", 0.25, 0.25, 0.1031], ["Bi", "2c", 0.25, 0.25, 0.6315], ["S", "2c", 0.25, 0.25, 0.3891], ["S", "2c", 0.25, 0.25, 0.81], ["F", "2a", 0.75, 0.25, 0]], "relaxed_in": "r²SCAN+rVV10", "starting_structure": "a measured one from the Crystallography Open Database"}, "ground_state": {"method": "r²SCAN+rVV10", "program": "dft", "energy_above_hull_meV_per_atom": 0, "magnetic_order": "none"}, "notes_on_the_results": {"notes": ["Relaxing moves the nearest atoms: 4 Sr by 0.22 Å outwards; 4 F by 0.19 Å inwards.", "It has no moment in this cell, where both spins share an odd number of electrons equally, though a lone vacancy would have at least one unpaired. The crystal's gap in r²SCAN+rVV10 is 1.00 eV, and the vacancy leaves 1.0 electrons in the conduction band or near it. Electrons or holes crowd the band of so small a cell, and an estimate of that, 0.05 eV, has been taken off the energy. Even so, the vacancy's energy can lie 0.5 eV from a lone one's.", "The vacancy is set against the supercell relaxed without it, which lies 0.03 eV above the undistorted crystal. A learned potential (PET-OMat) gave DFT its first guess, and found no other low minimum by pushing the atoms around this vacancy."]}, "run_times": {"this_property": ["The learned potential PET-OMat, relaxations of a supercell with a vacancy (79 atoms, 1 defect position): 44 s on 16 vCPUs (AMD EPYC).", "r²SCAN+rVV10 relaxation in a fixed cell, 2 runs (4 k-points): 24 s (80 atoms, 5 steps) and 32 s (79 atoms, 7 steps) on 16 vCPUs (AMD EPYC).", "r²SCAN+rVV10 single point, 5 runs: from 15 s (79 atoms, 4 k-points) to 32 s (79 atoms, 4 k-points, spin-polarised) on 16 vCPUs (AMD EPYC), summing to 2.0 min.", "r²SCAN+rVV10 single point (10 atoms, 64 k-points): 8 s on 4 vCPUs (AMD EPYC).", "Together these used 59 vCPU-minutes.", "Its runs, timed or not, include those on the perfect crystal, but not any shared ones behind its element's energy."]}}